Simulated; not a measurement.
{"formula": "CrPd2Au", "space_group": "P4/mmm", "property": "magnetic ground state among collinear orders", "method": {"name": "r²SCAN", "program": "dft", "known_error": "On metals of V to Ni other than oxides and halides in our tests, it told rightly whether a magnet has a net moment or is an antiferromagnet in 82 of 96, made strong magnets' net moments 14% too large on average, and gave moments to 13 of 22 that have no magnetic order. Its competing phases and elements may have used any of our builds. Put on one zero, their energies agreed within 0.13 meV per atom in nine of ten, but about one magnetic run in fifty ended in another state."}, "notes": ["The moments are spins alone, and a site's is that within a sphere whose radius is about 0.4 of its atom's shortest bond.", "The values with spin–orbit coupling rest on a further run, with no atom moved and the spins started along c. All the others leave it out.", "Plain r²SCAN's moments in the antiferromagnetic metals that we tested were about right where the measured ones are large, but 1 to 2 μB too high where those are about 2 μB or less. Plain r²SCAN also gives moments, small or large, to many metals that have no magnetic order."], "caution": "Some of these results are doubtful; see the notes after them.", "values": {"magnetic_order": "antiferromagnetic", "kind_of_order_is_decided_in_this_method": true, "net_moment_μB_per_formula_unit": 0.0, "site_moments_μB": {"Cr": [3.62, -3.62]}, "with_spin_orbit": {"sizes_of_spin_moments_μB": {"Cr": 3.61}}, "without_it_on_the_same_k_points": {"sizes_of_spin_moments_μB": {"Cr": 3.62}}, "list_of_orders": [{"order": "the ground state's order (spins opposed in all of the Cr–Cr pairs at 3.86 Å and all at 4.00 Å)", "energy_meV_per_magnetic_atom": -86}, {"order": "parallel spins", "energy_meV_per_magnetic_atom": 0}, {"order": "spins opposed in all of the Cr–Cr pairs at 3.86 Å and half at 4.00 Å", "energy_meV_per_magnetic_atom": 15.9}, {"order": "spins opposed in none of the Cr–Cr pairs at 3.86 Å and half at 4.00 Å", "energy_meV_per_magnetic_atom": 29}]}, "structure": {"cell": {"a": 3.996, "c": 3.88}, "sites": [["Cr", "1a", 0, 0, 0], ["Pd", "2e", 0, 0.5, 0.5], ["Au", "1c", 0.5, 0.5, 0]], "relaxed_in": "r²SCAN", "starting_structure": "a calculated one from the Alexandria database"}, "ground_state": {"method": "r²SCAN", "program": "dft", "energy_above_hull_meV_per_atom": 0}, "notes_on_the_results": {"notes": ["By their coarse meshes of k-points, the list's energies can be several meV off.", "Spins are opposed in all of the Cr–Cr pairs at 3.88 Å and in all at 4.00 Å. The spins form alternating (111) layers, 2.3 Å apart.", "This is the lowest state found from six collinear starts. The list's distances and energies, per Cr, are from rougher runs with fewer k-points, on the structure relaxed from parallel spins. With the two compared states relaxed and with the full k-points, this state lies 82 meV per Cr below parallel spins. The list leaves out further states, from +72 up."]}}